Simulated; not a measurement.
{"formula": "SF6", "space_group": "C2/m", "property": "effective masses", "method": {"name": "r²SCAN+rVV10 without spin–orbit coupling or phonons, as the bare bands' conductivity masses, averaged over each edge's carriers at 300 K", "program": "The DFT code and BoltzTraP2 26.3.1"}, "notes": ["A carrier's mass is the harmonic mean over directions.", "The distance to the next band is the least at one k-point, among the states within 0.1 eV of the edge.", "Values are capped at 50 mₑ. A heavier mass is only rough, and the interpolation's noise can make it far too light.", "Coordinates of k are in the reciprocal axes of the conventional cell.", "The remaining notes are on the crystal's structure and ground state.", "In a crystal of molecules, the gap in r²SCAN+rVV10 was typically 35 to 45% narrower than by G₀W₀ in our tests."], "caution": "Some of these results are doubtful; see the notes after them.", "structure": {"cell": {"a": 13.445, "b": 7.991, "c": 4.643, "beta": 95.78}, "sites": [["S", "2a", 0, 0, 0], ["S", "4i", 0.3319, 0, 0.42], ["F", "4i", 0.0705, 0, 0.2917], ["F", "4i", 0.2533, 0, 0.6493], ["F", "4i", 0.4104, 0, 0.1906], ["F", "8j", 0.0666, 0.1393, 0.876], ["F", "8j", 0.1063, 0.3607, 0.4019], ["F", "8j", 0.23, 0.3607, 0.7584]], "relaxed_in": "r²SCAN+rVV10", "starting_structure": "a measured one from the Crystallography Open Database"}, "values": {"electron_mass_mₑ": 1.2, "electron_masses_by_direction_mₑ": {"at 27° from a": 1.2, "at 27° from the normal to the ab plane": 1.2, "along b": 1.3}, "electron_density_of_states_mass_mₑ": 1.2, "effective_density_of_conduction_states_at_300_K_per_cm3": 3.3e+19, "conduction_bottom_at": "Γ", "distance_to_the_next_conduction_band_eV": 0.65, "hole_mass_mₑ": 25, "hole_masses_by_direction_mₑ": {"along b": 14, "normal to the ab plane": 33, "along a": "over 50"}, "hole_density_of_states_mass_mₑ": 24, "effective_density_of_valence_states_at_300_K_per_cm3": 2.9e+21, "valence_top_at": "zone-boundary point k = (1, 0, 0)", "distance_to_the_next_valence_band_eV": 0.0}, "ground_state": {"method": "r²SCAN+rVV10", "program": "dft", "energy_above_hull_meV_per_atom": 0, "magnetic_order": "none"}, "notes_on_the_results": {"notes": ["Holes, whose edge lies at the zone-boundary point k = (1, 0, 0): 14.3 mₑ along b, 33.1 normal to the ab plane and 53 along a, with a harmonic mean of 25.2. Their density-of-states mass, with all bands and valleys, is 23.7 mₑ. At the edge's own wavevector, the next band lies 0.07 eV lower. Among the states within 0.1 eV of the edge, that vertical distance falls to zero.", "The remaining notes are on the crystal's structure and ground state.", "Its volume ends 7% smaller than in the measured structure from which it began. The calculation leaves out thermal and zero-point expansion."], "on_the_method": {"known_error": "We have no test on crystals of molecules or on bands as narrow as its holes', whose masses depend strongly on the functional, and whose real carriers often hop as small polarons."}}, "run_times": {"this_property": ["r²SCAN+rVV10 single point with band energies, 5 runs (21 atoms, 36 k-points): from 11 s (bands at 64 k-points) to 39 s (bands at 320 k-points) on 16 vCPUs, summing to 2.2 min.", "BoltzTraP2, band interpolation and Boltzmann transport (21 atoms, 10 bands, 331 irreducible k-points): 6 s on 4 vCPUs (Intel Xeon).", "Together these used 36 vCPU-minutes."]}}